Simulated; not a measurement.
{"formula": "BiCrSe2", "space_group": "R-3m", "property": "Bader charges", "method": {"name": "r²SCAN+rVV10, with Bader's analysis of the density", "program": "our DFT code", "known_error": "In our tests on over 100 crystals, our DFT code's and VASP's mean charges of an element differed by 0.01 e in the median, and by about 0.3 e at most, in perchlorates, where our DFT code's match a calculation with all the electrons."}, "notes": ["A Bader charge is not an oxidation state: in a salt it's usually smaller, and in an alloy it also counts how the atoms share the space.", "Our own script averages the atoms' charges, and gives any maximum of the density on a bond between two like atoms of a non-metal or metalloid to those atoms.", "Electrons between the atoms, as in an electride, count as an atom's unless the density has a maximum there.", "The values leave out spin–orbit coupling.", "The remaining notes are on the crystal's structure and ground state.", "Without a U, r²SCAN+rVV10 can turn an insulating sulfide or selenide with moments into a metal, as r²SCAN did GaV₄S₈ in our tests, though most such metals had no gap in HSE06 either.", "r²SCAN+rVV10 can give a metal moments that are too large, or that the real one lacks, and can choose the wrong order."], "caution": "The crystal's structure or ground state is in some doubt; see the notes after the results.", "structure": {"cell": {"a": 3.628, "c": 25.661}, "sites": [["Bi", "3a", 0, 0, 0], ["Cr", "3b", 0, 0, 0.5], ["Se", "6c", 0, 0, 0.113]], "relaxed_in": "r²SCAN+rVV10", "starting_structure": "a calculated one from the Alexandria database"}, "values": {"mean_charges_e": {"Bi": 0.41, "Cr": 1.26, "Se": -0.84}, "mean_basin_volumes_Å3": {"Bi": 33.4, "Cr": 10.3, "Se": 26.9}}, "ground_state": {"method": "r²SCAN+rVV10", "program": "our DFT code", "energy_above_hull_meV_per_atom": 16, "magnetic_order": "antiferromagnetic", "kind_of_order_is_decided_in_this_method": false}, "notes_on_the_results": {"notes": ["The remaining notes are on the crystal's structure and ground state.", "The magnetic order is undecided, since the lowest states are too close to rank with confidence.", "Spin–orbit coupling takes the ground state's density of states at the Fermi level from 0.14 to 0.19 per eV per atom."]}, "run_times": {"this_property": ["Our DFT code, r²SCAN+rVV10 single point with Bader charges (8 atoms, 1,600 k-points, spin-polarised): 36 s on 16 vCPUs (AMD EPYC)."]}}